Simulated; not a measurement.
{"property": "core-level binding energies and their shifts (XPS)", "surface": "α-cristobalite SiO₂(101) with 2.4 OSiMe₃ and 2.4 OH per nm²", "species": "Hf(OMe)4 (tetramethoxohafnium), adsorbed whole. No atom of it is within bonding distance of the surface. It accepts 1 hydrogen bond.", "structure_from": "r²SCAN+rVV10 in our DFT code relaxed it, after a search with a learned potential. It's the lowest structure found in which the adsorbate stays whole, and its reactions, which may lead lower, weren't searched for. In that functional it lies at -0.95 eV from the clean slab and the free adsorbate.", "series": ["Core levels after adsorption of compounds of Hf on α-cristobalite SiO₂(101) with 2.4 OSiMe₃ and 2.4 OH per nm², changing the ligands", "Core levels after adsorption of Hf(OMe)4 on the metals, nitrides and oxides that meet in selective deposition, changing the surface"], "slab": "The slab was cut from the bulk crystal, with two sheets of tetrahedra. Its lowest layers are held at the bulk's places, and their cut bonds are capped with H. Its top was annealed with the learned potential PET-MAD-S 1.6, and r²SCAN+rVV10 then chose among several forms. SiMe₃ took the place of H in half of the silanols. Here its cell has 68 O, 36 Si, 60 H, 16 C and Hf in all, on 1.63 nm², which makes 0.61 of the added species per nm². The groups are crowded, and this is one of several ways to place them.", "definition": "A binding energy is the energy that takes one electron out of that atom's core shell, with the other electrons relaxed and the nuclei held, as in the main line of an X-ray photoelectron spectrum (XPS). It counts from the clean face's vacuum level, with the substrate's own lines held where they are on the clean face, as spectra are aligned in practice. A measured spectrum counts from the sample's Fermi level, and so lies several eV lower, so it's the distances between the lines here, the substrate's included, that compare with one. A shift is this line less the other, so that a positive one is a higher binding energy. Its initial-state part is the change in the depth of the shell's Kohn–Sham level without a hole, and its final-state part is the rest, which is negative where the hole is better screened. Satellites, multiplets and vibrations are left out.", "method": "Plane-wave PAW DFT in VASP 6.6.1, in r²SCAN, HSE06 and PBEsol, all on that one structure, with a cutoff of 450 eV, real-space projectors, Gaussian smearing of 0.05 eV, the Γ point, and the Coulomb kernel cut off across the vacuum. The PAW files are O, Si_GW, H, C and Hf_sv_GW. Each energy is the difference of two self-consistent total energies, with and without the hole (ΔSCF). The hole is spherical and has no spin, and the rest of the core is frozen. The runs have no spin. The electron leaves the slab. Our own classical correction turns the thin slab, with a hole in every cell, into a thick solid with one hole. It treats the hole as a charge in a layered dielectric (after Komsa and Pasquarello, Phys. Rev. Lett. 110, 095505, 2013), whose permittivity is the slab's own answer to a field in r²SCAN. With a hole the bands' fillings are held, with few or no empty bands, so VASP's warnings of too few bands and of their order are expected. The energy is minimised until a step gains under 3 meV, or for at most 16 steps (twice, if those still gain over 30), in PBEsol from the ground state's orbitals, and then in each other functional from the last one's. That aims at the state which grows out of the ground state, though where the hole pulls an empty level down, electrons can drift into it. Charges are Bader's, from critic2, and count the hole's own. They're only a rough guide to a shift, since a hole makes its atom's basin swell, and the border between two atoms of one element moves easily. So a species' gain of Bader electrons overstates what the hole draws from the slab, most of all where its atom is bonded to the surface. A bond here is a distance within about 0.4 Å of the sum of two covalent radii.", "scale": "The calculation gives only differences, so each functional is made to match one measured line of each element, which no shift depends on: Hf 4f7/2 at 14.2 eV from the Fermi level in hafnium (as given by the X-Ray Data Booklet), with HSE06 made to match r²SCAN on HfCl4 gas instead; O 1s at 539.9 eV in H2O gas (as given by Ozaki et al., 2016); C 1s at 290.84 eV in CH4 gas (as given by Wang and Chong, 2025); Si 2p3/2 at 107.1 eV in SiH4 gas (our estimate from the 107.3 eV that Ozaki et al., 2016 give for Si 2p, which we take for the doublet's centre). ", "known_errors": "Our lab check was on OH, water and small molecules on oxides, half of them on TiO₂. r²SCAN missed 14 measured shifts between two lines of one element in one sample by 0.30 eV on average, or 11% of their mean size (HSE06 by 0.31 eV and PBEsol by 0.29 eV), and by 1.1 at most, and had the right sign in 14 of the 14 of 0.2 eV or more. It missed 4 distances between lines of unlike elements by 0.34 eV on average, or 0.16% (HSE06 by 0.26 eV and PBEsol by 0.53 eV), and by 0.5 at most. That met our own marks. It had no case like this one, with such a species on this sort of substrate, so these values' errors may be larger. A transition metal's own line in a compound is less sure: r²SCAN missed 6 measured shifts of Ti, Cr, Fe and Co between gases by 0.45 eV on average, or 18% (HSE06 by 0.30 eV). The scale of Hf is set in a metallic crystal, and carries over to other materials less well. On such scales r²SCAN's binding energies of gases were off from measurements by -0.1 to +0.1 eV for Sn, -1.2 to -0.3 eV for Ti, -1.1 to -0.3 eV for Cr, +0.3 to +0.4 eV for Fe and +0.2 to +0.9 eV for Co (at most 0.3%), and no other element was tested. A distance between such a line and another element's has that error too, and shifts between like compounds should be surer. On the molecules by which we chose the PAW files, r²SCAN's shifts differed on average from those of all-electron PySCF, whose whole core relaxes, by 0.04 eV for Hf (2%; 3 molecules; 0.25 eV in the final-state part alone), 0.03 eV for O (2%; 8 molecules; 0.05 eV in the final-state part alone), 0.05 eV for C (1%; 10 molecules; 0.03 eV in the final-state part alone) and 0.18 eV for Si (7%; 6 molecules; 0.11 eV in the final-state part alone). In tests on a few insulators and semiconductors, a line moved by 0.03 eV on average and 0.16 at most with the holes twice as far apart, at the same coverage (21 holes, in PBEsol); by 0.03 eV on average and 0.10 at most with a thicker slab (9 holes, in PBEsol); by 0.01 eV on average and 0.08 at most with a finer k-mesh (15 holes, in PBEsol); by 0.03 eV on average and 0.13 at most with a cutoff of 600 eV and exact projectors (9 holes, in r²SCAN). Between our thin slabs of one compound, the distance of the substrate's own lines from each other varies by up to about 0.4 eV (0.7 in SrTiO₃). No shift of a surface species from a free molecule was checked against measurements, and such a one also has the error of the face's vacuum level. The lines are for this coverage, and include the field of the species in the other cells. In three PBEsol tests outside metals, a quarter of the coverage moved a line by 0.14 to 0.37 eV, or 14 to 27% of the species' change to the vacuum level. A line also depends on its structure: bonds 0.02 Å shorter moved one molecule's Hf 4f by 0.22 eV.", "substrate": {"about": "Its own lines are of a hole on one atom near the clean slab's middle, which is only 7 Å under its outermost atoms, moved by their initial-state shifts to the mean of that element's atoms there.", "binding_energy_eV": {"Si 2p3/2": {"r²SCAN": 107.84, "HSE06": 107.87, "PBEsol": 107.58}, "O 1s": {"r²SCAN": 537.27, "HSE06": 537.23, "PBEsol": 537.22}}, "electronic_permittivity_in_the_slab's_middle_in_r²SCAN": 2.2, "change_of_the_vacuum_level_from_the_clean_face's_in_r²SCAN_eV": -0.2}, "lines": [{"line": "Hf 4f7/2", "atom": "Hf1", "which_is": "Hf in Hf(OMe)4 (which has no bond to the surface), bonded to 4 O", "atoms_like_it_with_itself": 1, "bond_lengths_ang": {"O": [1.91, 1.92, 1.92, 1.97]}, "height_over_the_clean_face's_outermost_heavy_atom_ang": 0.6, "binding_energy_eV": {"r²SCAN": 21.16, "HSE06": 21.19, "PBEsol": 20.8}, "shifts": [{"from": "free Hf(OMe)4's Hf bonded to 4 O", "eV": {"r²SCAN": -0.37, "HSE06": -0.36, "PBEsol": -0.4}, "initial-state_part_in_r²SCAN_eV": 0.36, "final-state_part_in_r²SCAN_eV": -0.73}], "in_r²SCAN": {"bader_charge_without_and_with_the_hole_e": [2.55, 2.7], "species'_gain_of_bader_electrons_with_the_hole": 0.09, "correction_for_the_hole's_images_already_included_eV": 2.35}}, {"line": "O 1s", "atom": "O2", "which_is": "O in Hf(OMe)4 (which has no bond to the surface), bonded to C and Hf", "atoms_like_it_with_itself": 4, "bond_lengths_ang": {"C": [1.39], "Hf": [1.92]}, "height_over_the_clean_face's_outermost_heavy_atom_ang": 1.7, "binding_energy_eV": {"r²SCAN": 536.44, "HSE06": 536.43, "PBEsol": 536.52}, "shifts": [{"from": "the substrate's own line", "eV": {"r²SCAN": -0.83, "HSE06": -0.8, "PBEsol": -0.7}, "initial-state_part_in_r²SCAN_eV": -0.45, "final-state_part_in_r²SCAN_eV": -0.38}, {"from": "free Hf(OMe)4's O bonded to C and Hf", "eV": {"r²SCAN": -0.45, "HSE06": -0.45, "PBEsol": -0.49}, "initial-state_part_in_r²SCAN_eV": 0.25, "final-state_part_in_r²SCAN_eV": -0.7}], "in_r²SCAN": {"bader_charge_without_and_with_the_hole_e": [-1.24, -0.7], "species'_gain_of_bader_electrons_with_the_hole": 0.07, "range_of_the_like_atoms'_initial-state_shifts_from_this_one_eV": [-0.07, 0.26], "correction_for_the_hole's_images_already_included_eV": 2.43}}, {"line": "C 1s", "atom": "C3", "which_is": "C in Hf(OMe)4 (which has no bond to the surface), bonded to 3 H and O", "atoms_like_it_with_itself": 1, "bond_lengths_ang": {"H": [1.09, 1.09, 1.09], "O": [1.41]}, "height_over_the_clean_face's_outermost_heavy_atom_ang": -1.1, "binding_energy_eV": {"r²SCAN": 290.6, "HSE06": 290.61, "PBEsol": 290.51}, "shifts": [{"from": "free Hf(OMe)4's C bonded to 3 H and O", "eV": {"r²SCAN": -1.38, "HSE06": -1.39, "PBEsol": -1.42}, "initial-state_part_in_r²SCAN_eV": -0.36, "final-state_part_in_r²SCAN_eV": -1.02}], "in_r²SCAN": {"bader_charge_without_and_with_the_hole_e": [0.55, -0.53], "species'_gain_of_bader_electrons_with_the_hole": 0.07, "correction_for_the_hole's_images_already_included_eV": 2.23}}, {"line": "C 1s", "atom": "C4", "which_is": "C in Hf(OMe)4 (which has no bond to the surface), bonded to 3 H and O", "atoms_like_it_with_itself": 3, "bond_lengths_ang": {"H": [1.09, 1.1, 1.1], "O": [1.39]}, "height_over_the_clean_face's_outermost_heavy_atom_ang": 2.4, "binding_energy_eV": {"r²SCAN": 291.53, "HSE06": 291.56, "PBEsol": 291.45}, "shifts": [{"from": "free Hf(OMe)4's C bonded to 3 H and O", "eV": {"r²SCAN": -0.45, "HSE06": -0.44, "PBEsol": -0.49}, "initial-state_part_in_r²SCAN_eV": 0.26, "final-state_part_in_r²SCAN_eV": -0.71}], "in_r²SCAN": {"bader_charge_without_and_with_the_hole_e": [0.56, -0.5], "species'_gain_of_bader_electrons_with_the_hole": 0.05, "range_of_the_like_atoms'_initial-state_shifts_from_this_one_eV": [-0.04, 0.04], "correction_for_the_hole's_images_already_included_eV": 2.49}}], "agreement_of_the_functionals": {"shifts_whose_sign_they_agree_on": 5, "shifts_whose_sign_they_disagree_on": 0, "their_mean_span": "0.06 eV, or 8% of the shifts' mean size"}, "clean_face's_top_atoms'_binding_energies_in_r²SCAN_eV": ["C bonded to 3 H and Si, 0.0 Å deep: 289.00", "O bonded to H and Si, 3.3 Å deep: 537.76", "O bonded to 2 Si, 2.7 Å deep: 536.72", "C bonded to 3 H and Si, 0.8 Å deep: 288.84", "C bonded to 3 H and Si, 1.9 Å deep: 288.60"], "structure": {"about": "In Å, with z along the outward normal. The atoms with lines are numbered, and the rest of the species and the slab's nearest atoms follow.", "cell_ang": [[12.857, 0.0, 0.0], [-2.052, 12.692, 0.0], [0.0, 0.0, 25.0]], "atoms": ["Hf1 0.00 0.00 0.00", "O2 -1.06 -1.14 1.13", "C3 -1.72 2.16 -1.70", "C4 -2.14 -1.77 1.74", "O -1.02 1.44 -0.71", "H -2.56 2.69 -1.25", "H -1.06 2.88 -2.19", "H -2.11 1.49 -2.47", "C 2.14 1.37 2.06", "O 1.43 0.64 1.11", "H 1.52 1.58 2.93", "H 3.02 0.80 2.39", "H 2.48 2.32 1.64", "C 1.85 -1.73 -1.96", "O 0.72 -0.98 -1.55", "H 1.55 -2.51 -2.66", "H 2.34 -2.21 -1.10", "H 2.57 -1.07 -2.45", "H -2.44 -2.66 1.18", "H -1.88 -2.07 2.76", "H -3.01 -1.10 1.79", "H 0.41 -0.08 -3.09", "H 4.05 -1.69 -3.89", "H -2.92 4.94 -1.67", "H -2.53 -2.17 -1.19", "H 2.08 2.65 -0.73", "H -2.27 -0.96 -2.45", "H -4.45 1.00 -3.14", "H -0.92 -4.40 0.29", "H 2.52 -4.63 -1.76", "H 1.75 1.29 -1.82", "H 4.50 1.21 0.41", "H 0.17 4.00 -0.28", "H -2.71 -0.45 -0.81", "O 0.52 4.57 -3.26", "H 4.02 -0.21 -0.51", "H -3.56 -4.35 -0.53", "H -0.40 -3.45 -1.10", "H -1.14 5.14 -0.59", "O 0.41 0.49 -3.88", "O 4.32 -2.61 -3.99", "H 1.31 -5.31 -2.85", "O 4.24 1.04 -3.38", "O -3.26 3.67 -3.96", "O 1.33 -1.51 -5.38"]}, "run_times": ["the ground state of a slab in VASP, in PBEsol and then r²SCAN and then HSE06, with its answer to a field (181 atoms): 2,204 s on 16 vCPUs (Intel Xeon).", "a core hole of a slab in VASP, in PBEsol and then r²SCAN and then HSE06, 4 runs (181 atoms): 1,154 to 1,965 s each on 16 vCPUs (AMD EPYC, Intel Xeon)."]}